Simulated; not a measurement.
{"formula": "Ni2Al3", "space_group": "P-3m1", "property": "vacancy", "of": {"defect": "Ni vacancy", "charge": 0}, "method": {"name": "r²SCAN supercell, relaxed in a fixed cell", "program": "dft", "known_error": "In 25 pure metals the vacancy's energy was 0.3 eV from the measured one on average and up to 1.1 eV off; no alloy or metallic compound was checked, and of magnetic compounds only two oxides, whose O vacancies were 0.3 and 0.9 eV too high."}, "notes": ["It is in a supercell of 60 atoms that repeats every 9.4 Å.", "In the compound the chemical potential of Ni is at most its element's, and wherever it is lower, the vacancy costs less by as much."], "structure": {"cell": {"a": 4.007, "c": 4.861}, "sites": [["Ni", "2d", "1/3", "2/3", 0.1463], ["Al", "1a", 0, 0, 0], ["Al", "2d", "1/3", "2/3", 0.6483]], "relaxed_in": "r²SCAN", "starting_structure": "a calculated one from the Materials Project"}, "values": {"formation_energy_with_its_atom_put_in_its_element_eV": 2.14, "the_same_with_no_atom_moved_eV": 2.27, "element_as": "ferromagnetic fcc Ni (space group Fm-3m)", "change_of_net_moment_muB": 0.0}, "ground_state": {"method": "r²SCAN", "program": "dft", "energy_above_hull_meV_per_atom": 0, "magnetic_order": "none"}, "notes_on_the_results": {"notes": ["Relaxing moves the nearest atoms: 8 Al by between 0.08 Å inwards and 0.05 Å outwards; 3 Ni by 0.02 Å outwards on average.", "A learned potential (PET-OMat) gave DFT its first guess, and found no other low minimum by pushing the atoms around this vacancy."]}, "run_times": {"this_property": ["The learned potential PET-OMat, relaxations of a supercell with a vacancy (59 atoms, 1 defect position): 35 s on 16 vCPUs (AMD EPYC).", "r²SCAN relaxation in a fixed cell, 2 runs (3×3×3 k-mesh): 1.8 min (59 atoms, 3 steps) and 1.9 min (60 atoms, 4 steps) on 16 vCPUs (AMD EPYC).", "r²SCAN single point, 4 runs (59 atoms): from 58 s (3×3×3 k-mesh) to 3.1 min (3×3×3 k-mesh, spin-polarised) on 16 vCPUs, summing to 7.7 min.", "r²SCAN single point, 2 runs (5 atoms): 3 s (324 k-points) and 13 s (2,352 k-points) on 4 vCPUs (AMD EPYC).", "Together these used 3.2 vCPU-hours.", "Its runs, timed or not, include those on the perfect crystal, but not any shared ones behind its element's energy."]}}